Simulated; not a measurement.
{"formula": "CaLaAl3O7", "space_group": "Cmm2", "property": "surface energy and band edges", "of": {"face": "(1 0 0)", "terminations": ["Ca, with 2 O at 0.38 Å beneath it as cut", "AlO, with 2 O at 0.74 Å beneath it as cut"]}, "method": {"name": "r²SCAN on a slab", "program": "dft"}, "notes": ["The cut isn't flat, but goes round some atoms.", "The cut breaks 7.0 La–O (2.60 to 2.84 Å), 5.2 Al–O (1.75 Å) and 5.2 Ca–O (2.45 to 2.46 Å) bonds per nm², for the two new faces together.", "The slab's two sides differ, so its energy and stress are their means, and any pair of numbers is in the order of the terminations.", "The slab is bare and stoichiometric. A learned potential (PET-OMat) chose its cut and starting positions, from which r²SCAN relaxed it, with its middle held.", "The remaining notes are on the crystal's structure and ground state.", "The gap in r²SCAN is typically 20 to 30% too narrow, by our tests."], "caution": "Some of these results are doubtful; see the notes after them.", "values": {"mean_surface_energy_J_per_m2": null, "ionisation_energy_eV": null, "electron_affinity_eV": null}, "structure": {"cell": {"a": 10.894, "b": 11.169, "c": 5.151}, "sites": [["Ca", "4d", 0.1588, 0, 0], ["La", "4e", 0, 0.3353, 0.0237], ["Al", "4c", 0.25, 0.25, 0.5251], ["Al", "4d", 0.3523, 0, 0.5559], ["Al", "4e", 0, 0.1396, 0.4767], ["O", "2a", 0, 0, 0.3288], ["O", "2b", 0, 0.5, 0.6917], ["O", "4d", 0.3586, 0, 0.2191], ["O", "4e", 0, 0.1406, 0.813], ["O", "8f", 0.1238, 0.2151, 0.3284], ["O", "8f", 0.2126, 0.3755, 0.7154]], "relaxed_in": "r²SCAN", "starting_structure": "a calculated one from the Alexandria database", "slab": {"atoms": 72, "thickness_A": 16.3, "surface_cell": {"a": 5.15, "b": 11.17, "gamma": 90.0}}}, "ground_state": {"method": "r²SCAN", "program": "dft", "energy_above_hull_meV_per_atom": 13, "magnetic_order": "none"}, "notes_on_the_results": {"notes": ["Those differ slightly, which adds to the error of any difference between the runs, and can by itself fail a check.", "More than 3.5 Å below the face, neighbouring atoms move 0.6 Å against each other as the slab relaxes, so it may no longer be a piece of this crystal. So its figures are unreliable, and none is given as a value."], "on_the_method": {"known_error": "None applies, since it gives no value."}}, "run_times": {"this_property": ["The learned potential PET-OMat, first guess at the structure, which DFT may not use (24 atoms): 12 s on 4 vCPUs (AMD EPYC).", "The learned potential PET-OMat, screening and relaxations of candidate slabs, 6 runs (at most 128 atoms): from 1.8 min (1 face) to 14 min (14 faces) on 16 vCPUs, summing to 34 min.", "r²SCAN single point, 24 runs: from 11 s (48 atoms, 32 k-points) to 6.5 min (144 atoms, 44 k-points, cell with vacuum) on 16 vCPUs, summing to 32 min.", "r²SCAN single point, 6 runs: from 16 s (24 atoms, 45 k-points) to 50 s (48 atoms, 20 k-points) on 4 vCPUs (Intel Xeon), summing to 3.0 min.", "r²SCAN relaxation in a fixed cell, 6 runs (cell with vacuum): from 19 s (48 atoms, 8 k-points, 6 steps) to 2.9 min (144 atoms, 4 k-points, 7 steps) on 16 vCPUs, summing to 6.5 min.", "r²SCAN single point with band energies, 3 runs (cell with vacuum): from 37 s (72 atoms, 8 k-points, bands at 18 k-points) to 4.2 min (144 atoms, 4 k-points, bands at 12 k-points) on 16 vCPUs, summing to 6.2 min.", "r²SCAN single point with band energies, 2 runs (24 atoms, bands at 1 k-point): 13 s (16 k-points) and 22 s (36 k-points) on 4 vCPUs (Intel Xeon).", "HSE06 single point with band energies (24 atoms, 16 k-points, bands at 1 k-point): 24 s on 16 vCPUs (AMD EPYC).", "HSE06 single point (96 atoms, 4 k-points, cell with vacuum): 2.8 min on 16 vCPUs (AMD EPYC).", "r²SCAN single point, 2 runs (72 atoms, cell with vacuum): 73 s (9 k-points) and 8.3 min (49 k-points) on 16 vCPUs.", "Together these used 25 vCPU-hours.", "These runs were for 8 cuts of its faces together."]}}